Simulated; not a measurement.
{"formula": "C6H4N4O3Zn", "space_group": "P2_1/c", "property": "point defect", "of": {"defect": "O vacancy", "site": ["O", "4e", 0.2884, 0.5469, 0.699]}, "method": {"name": "DD-RSH-CAM supercell at one k-point, with the atoms held where r²SCAN+rVV10 left them after a search in PBEsol, and corrected for its size", "program": "VASP 6.6.1, with our DFT code for the band gap and the permittivities, and pydefect 0.10.1 for the correction", "known_error": "Seven anion vacancies' levels were 0.2 eV from measured ones on average."}, "notes": ["Only the nearest neighbours are listed, so longer bonds may be left out.", "In our tests on nine oxides of Zn, Cd or main-group metals, DD-RSH-CAM's gap was always wider than the measured one, by 0.7 eV on average. So this gap may be too wide, and levels may lie nearer one edge or both than is given.", "The remaining notes are on the crystal's structure and ground state.", "r²SCAN makes azides too stable beside N₂. So an azide can seem stable though the real one would release energy by giving off N₂.", "The gap in r²SCAN+rVV10 is typically 20 to 30% too narrow, by our tests."], "caution": "Some of these results are doubtful; see the notes after them.", "values": {"host_band_gap_eV": 6.01, "stable_charges": [0], "further_charges_may_be_stable": true, "transition_levels": []}, "structure": {"cell": {"a": 8.023, "b": 6.039, "c": 15.501, "beta": 99.05}, "sites": [["Zn", "4e", 0.0827, 0.0982, 0.2287], ["C", "4e", 0.1175, 0.6396, 0.9123], ["C", "4e", 0.1983, 0.7058, 0.5627], ["C", "4e", 0.2103, 0.6235, 0.0042], ["C", "4e", 0.3161, 0.0552, 0.5295], ["C", "4e", 0.397, 0.6174, 0.1684], ["C", "4e", 0.41, 0.0563, 0.6126], ["O", "4e", 0.0068, 0.7109, 0.3964], ["O", "4e", 0.1616, 0.5051, 0.8585], ["O", "4e", 0.2884, 0.5469, 0.699], ["N", "4e", 0.1285, 0.0899, 0.7757], ["N", "4e", 0.2472, 0.0575, 0.8327], ["N", "4e", 0.291, 0.7124, 0.6431], ["N", "4e", 0.3609, 0.022, 0.8852], ["H", "4e", 0.1207, 0.56, 0.5482], ["H", "4e", 0.3265, 0.1884, 0.484], ["H", "4e", 0.4689, 0.63, 0.2333], ["H", "4e", 0.4964, 0.1898, 0.634]], "relaxed_in": "r²SCAN+rVV10", "starting_structure": "a measured one from the Crystallography Open Database"}, "ground_state": {"method": "r²SCAN+rVV10", "program": "our DFT code", "energy_above_hull_meV_per_atom": 365, "magnetic_order": "none"}, "notes_on_the_results": {"notes": ["Charges from +4 to 0 were calculated, in a supercell of 144 atoms whose images lie 10.0 Å apart. There, at one mean-value k-point, away from Γ, VASP relaxed seven defect structures with PBEsol, and then, with r²SCAN+rVV10, the best at each charge that the defect held. A relaxation stops, often at its first step in the second functional, once it is predicted to gain under 4 meV more in the first or 8 meV in the second, and that gain is counted. One that runs out of steps may have up to 50 meV left. The size correction (after Kumagai and Oba) uses a static permittivity of 3.8 to 5.2 by axis. Of three sites it is on the one that is lowest at a charge of +2, by 0.72 and 1.53 eV in PBEsol. Its other charges were started only there, and on another site its levels may differ.", "VASP then ran DD-RSH-CAM on one of the defect's structures and on the perfect cell, with the atoms held. Those are the states that were stable in r²SCAN or might become so, and the hybrid hasn't tested any other charge. The valence-band top is the perfect cell's highest level, moved by r²SCAN's step from its k-point to the true top, and the gap of 6.0 eV is DD-RSH-CAM's by our DFT code. DD-RSH-CAM's share of exact exchange falls from 100% at short range to 32% at long range, which is the inverse of the crystal's electronic permittivity, and is half way between at 0.4 Å.", "The defect is neutral at every Fermi level, with no level found in the gap. No positive state was found to be stable in the gap. No negative state was found to be stable in the gap.", "Counting from the valence-band top, the study from r²SCAN+rVV10's energies, in HSE06's gap of 4.2 eV, has no level in the gap.", "At a charge of 0, one H atom nearby moves 1.0 Å towards the site, and then has 1 C at 1.08 Å, while 3 other H atoms move 0.5 to 0.9 Å.", "No run was made at a negative charge, since the search stops where PBEsol shows no level of the defect's own for more electrons, so such a state isn't ruled out."]}, "run_times": {"this_property": ["Our DFT code, r²SCAN DFPT permittivity and Born charges with their ground state (72 atoms, 12 k-points, further k-points of its own for the field's response): 62 s on 16 vCPUs (Intel Xeon).", "Our DFT code, RPA@r²SCAN dielectric matrix at one q-point with its ground state (72 atoms, 2 k-points, 3,094 empty bands, 100 eV screening cutoff): 4.8 min on 16 vCPUs (AMD EPYC).", "Our DFT code, DD-RSH-CAM single point (72 atoms, 9 k-points): 4.8 min on 16 vCPUs (Intel Xeon).", "Our DFT code, DD-RSH-CAM's screened stand-in single point with band energies (72 atoms, 9 k-points, bands at 4 k-points): 11 min on 16 vCPUs (Intel Xeon).", "Our DFT code, r²SCAN single point, 2 runs (72 atoms): 9 s (12 k-points) and 19 s (48 k-points) on 16 vCPUs (AMD EPYC).", "Our DFT code, r²SCAN single point with band energies, 4 runs (72 atoms): from 14 s (32 k-points, bands at 4 k-points) to 33 s (12 k-points, bands at 61 k-points) on 16 vCPUs (AMD EPYC), summing to 99 s.", "Our DFT code, HSE06 single point with band energies (72 atoms, 9 k-points, bands at 5 k-points): 7.0 min on 16 vCPUs (AMD EPYC).", "Our DFT code, r²SCAN DFPT Γ-point phonons, permittivity and Born charges with their ground state (72 atoms, 12 k-points, further k-points of its own for the field's response): 4.0 min on 16 vCPUs (AMD EPYC).", "pydefect, finite-size charge corrections, 6 runs: 2 to 3 s each on 4 vCPUs (AMD EPYC), summing to 16 s.", "Its runs, timed or not, include those on the perfect crystal, and the semilocal search for the defect's structures."]}}